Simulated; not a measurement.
{"material": "amorphous Ti₀.₆Hf₀.₄O₂ on GaN", "family": "amorphous insulators on GaN and silicon carbide", "design": {"channel": "GaN", "host": "Ti", "guest": "Hf", "share": 0.4, "nitrogen": 0}, "what": "one periodic stack of amorphous Ti₀.₆Hf₀.₄O₂ and GaN(0001), with two interfaces", "formula": "Ga120Hf14Ti21H18N120O79", "method": "Quenched from the melt with the learned potential PET-MAD, and partly relaxed in r²SCAN with the channel's inner planes held. The barriers use this stack's line-up, HSE06 edges for the channel, and dielectric-dependent PBE0 edges for the vibrating glass. The channel is two mirrored halves, whose backs are capped with hydrogen and face each other across a gap.", "check_against_measurements": {"summary": "Barriers for holes were compared with 18 photoemission values from three groups, mostly of simple oxides on GaN. A change of insulator within one group's values was 0.63 eV off, against 1.03 eV for predicting no change, but among the metal oxides alone it was hardly better than predicting no change. Barriers for electrons failed the same check (1.6 eV off, no better than no change), and oxynitrides, the interface's own dipole and the other properties are unchecked.", "properties": {"barrier for holes": {"bar": "missed, with an error in a change of 0.63 eV, where 0.5 was allowed and predicting no change gives 1.03", "least_change_taken_as_resolved": "0.65 eV"}}, "failed": {"barrier for electrons": "an error in a change of 1.63 eV, against a bar of 0.50 and 1.60 for predicting no change"}}, "known_limit": "Against 12 measured cases on GaN and SiC, ten of this method's conduction edges were within about 0.8 eV, as often high as low. MgO's was about 3 eV too low, and that of an oxide of Al and Ti 1.5 eV too high. So a change in the barrier for electrons between insulators was no better than predicting none.", "caveats": ["By our own rule, a cell is partly crystallised if its cations' strongest Bragg peak is over half a perfect crystal's. Glassy ones have 0.15 to 0.4 of it, and some lie between.", "The hybrid's gaps of these glasses can miss those of real films by about 2 eV either way. Silica's is 9.9 eV against a measured 8.9 (Afanas'ev and Stesmans, 2000), and MgO's barriers on GaN are 2.3 eV for holes and 0.1 for electrons, against a measured 1.2 and 2.8 (Supardan and colleagues, 2019)."], "against_photoemission": "This very pair wasn't compared. In the check's TiO₂ on GaN, the insulator's conduction edge over the channel's valence edge is 0.53 eV above one group's measured value, and the barrier for holes is 0.34 eV above one group's measured value. This design may miss by another amount.", "quench_ps": 13.8, "partly_crystallised": false, "strongest_bragg_peak_of_the_cations": 0.205, "barriers_ev": {"electrons": 0.79, "holes": 0.971}, "r2scan_gap_at_one_k_point_ev": 2.322, "largest_force_left_ev_angstrom": 0.228, "structure_from_learned_potential": {"lattice_angstrom": [[9.567, 5.524, 0.0], [-9.567, 5.524, 0.0], [0.0, 0.0, 44.045]], "sites_fractional": [["Ga", 0.9961, 0.4974, 0.6375], ["Ga", 0.1632, 0.8317, 0.6367], ["Ga", 0.9932, 0.9933, 0.6395], ["Ga", 0.1614, 0.3303, 0.637], ["Ga", 0.3319, 0.6708, 0.6388], ["Ga", 0.3352, 0.1679, 0.6366], ["Ga", 0.4949, 0.4973, 0.6352], ["Ga", 0.6619, 0.8287, 0.6373], ["Ga", 0.5004, 0.9983, 0.6352], ["Ga", 0.6678, 0.3337, 0.6349], ["Ga", 0.8292, 0.6659, 0.6356], ["Ga", 0.8333, 0.1661, 0.6381], ["N", 0.1634, 0.665, 0.6232], ["N", 0.3315, 0.9987, 0.6228], ["N", 0.1629, 0.1612, 0.6241], ["N", 0.3277, 0.5009, 0.6232], ["N", 0.4985, 0.8318, 0.622], ["N", 0.4999, 0.3331, 0.6212], ["N", 0.6624, 0.6641, 0.6218], ["N", 0.8305, 0.9971, 0.6232], ["N", 0.668, 0.1657, 0.6219], ["N", 0.8323, 0.5012, 0.6219], ["N", 0.9969, 0.8324, 0.6221], ["N", 0.9975, 0.3317, 0.6223], ["Ga", 0.1664, 0.6662, 0.5786], ["Ga", 0.3329, 0.9998, 0.5781], ["Ga", 0.1655, 0.1652, 0.5788], ["Ga", 0.3321, 0.5005, 0.5785], ["Ga", 0.5, 0.8326, 0.5779], ["Ga", 0.5001, 0.3333, 0.5774], ["Ga", 0.6664, 0.6668, 0.5778], ["Ga", 0.8333, 0.9997, 0.5788], ["Ga", 0.6676, 0.1664, 0.5778], ["Ga", 0.8338, 0.5005, 0.5778], ["Ga", 0.9997, 0.8339, 0.5781], ["Ga", 0.9994, 0.333, 0.5782], ["N", 0.0, 0.5, 0.5635], ["N", 0.1667, 0.8333, 0.5635], ["N", 0.0, 0.0, 0.5635], ["N", 0.1667, 0.3333, 0.5635], ["N", 0.3333, 0.6667, 0.5635], ["N", 0.3333, 0.1667, 0.5635], ["N", 0.5, 0.5, 0.5635], ["N", 0.6667, 0.8333, 0.5635], ["N", 0.5, 0.0, 0.5635], ["N", 0.6667, 0.3333, 0.5635], ["N", 0.8333, 0.6667, 0.5635], ["N", 0.8333, 0.1667, 0.5635], ["Ga", 0.0, 0.5, 0.5191], ["Ga", 0.1667, 0.8333, 0.5191], ["Ga", 0.0, 0.0, 0.5191], ["Ga", 0.1667, 0.3333, 0.5191], ["Ga", 0.3333, 0.6667, 0.5191], ["Ga", 0.3333, 0.1667, 0.5191], ["Ga", 0.5, 0.5, 0.5191], ["Ga", 0.6667, 0.8333, 0.5191], ["Ga", 0.5, 0.0, 0.5191], ["Ga", 0.6667, 0.3333, 0.5191], ["Ga", 0.8333, 0.6667, 0.5191], ["Ga", 0.8333, 0.1667, 0.5191], ["N", 0.1667, 0.6667, 0.5046], ["N", 0.3333, 1.0, 0.5046], ["N", 0.1667, 0.1667, 0.5046], ["N", 0.3333, 0.5, 0.5046], ["N", 0.5, 0.8333, 0.5046], ["N", 0.5, 0.3333, 0.5046], ["N", 0.6667, 0.6667, 0.5046], ["N", 0.8333, 1.0, 0.5046], ["N", 0.6667, 0.1667, 0.5046], ["N", 0.8333, 0.5, 0.5046], ["N", 0.0, 0.8333, 0.5046], ["N", 1.0, 0.3333, 0.5046], ["Ga", 0.1667, 0.6667, 0.4601], ["Ga", 0.3333, 1.0, 0.4601], ["Ga", 0.1667, 0.1667, 0.4601], ["Ga", 0.3333, 0.5, 0.4601], ["Ga", 0.5, 0.8333, 0.4601], ["Ga", 0.5, 0.3333, 0.4601], ["Ga", 0.6667, 0.6667, 0.4601], ["Ga", 0.8333, 1.0, 0.4601], ["Ga", 0.6667, 0.1667, 0.4601], ["Ga", 0.8333, 0.5, 0.4601], ["Ga", 0.0, 0.8333, 0.4601], ["Ga", 1.0, 0.3333, 0.4601], ["N", 0.0, 0.5, 0.4456], ["N", 0.1667, 0.8333, 0.4456], ["N", 0.0, 0.0, 0.4456], ["N", 0.1667, 0.3333, 0.4456], ["N", 0.3333, 0.6667, 0.4456], ["N", 0.3333, 0.1667, 0.4456], ["N", 0.5, 0.5, 0.4456], ["N", 0.6667, 0.8333, 0.4456], ["N", 0.5, 0.0, 0.4456], ["N", 0.6667, 0.3333, 0.4456], ["N", 0.8333, 0.6667, 0.4456], ["N", 0.8333, 0.1667, 0.4456], ["Ga", 0.0, 0.5, 0.4012], ["Ga", 0.1667, 0.8333, 0.4012], ["Ga", 0.0, 0.0, 0.4012], ["Ga", 0.1667, 0.3333, 0.4012], ["Ga", 0.3333, 0.6667, 0.4012], ["Ga", 0.3333, 0.1667, 0.4012], ["Ga", 0.5, 0.5, 0.4012], ["Ga", 0.6667, 0.8333, 0.4012], ["Ga", 0.5, 0.0, 0.4012], ["Ga", 0.6667, 0.3333, 0.4012], ["Ga", 0.8333, 0.6667, 0.4012], ["Ga", 0.8333, 0.1667, 0.4012], ["N", 0.1667, 0.6667, 0.3866], ["N", 0.3333, 1.0, 0.3866], ["N", 0.1667, 0.1667, 0.3866], ["N", 0.3333, 0.5, 0.3866], ["N", 0.5, 0.8333, 0.3866], ["N", 0.5, 0.3333, 0.3866], ["N", 0.6667, 0.6667, 0.3866], ["N", 0.8333, 1.0, 0.3866], ["N", 0.6667, 0.1667, 0.3866], ["N", 0.8333, 0.5, 0.3866], ["N", 0.0, 0.8333, 0.3866], ["N", 1.0, 0.3333, 0.3866], ["H", 0.3333, 1.0, 0.3635], ["H", 0.1667, 0.1667, 0.3635], ["H", 0.3333, 0.5, 0.3635], ["H", 0.5, 0.8333, 0.3635], ["H", 0.6667, 0.6667, 0.3635], ["H", 0.6667, 0.1667, 0.3635], ["H", 0.8333, 0.5, 0.3635], ["H", 0.0, 0.8333, 0.3635], ["H", 1.0, 0.3333, 0.3635], ["Ga", 0.0, 0.5052, 0.0005], ["Ga", 0.1714, 0.8417, 0.9995], ["Ga", 0.0015, 0.0065, 0.9991], ["Ga", 0.1614, 0.3339, 0.9992], ["Ga", 0.328, 0.6645, 0.997], ["Ga", 0.3352, 0.1743, 0.9991], ["Ga", 0.4971, 0.5034, 0.0008], ["Ga", 0.6671, 0.8339, 0.9989], ["Ga", 0.4988, 0.0044, 0.0024], ["Ga", 0.6707, 0.3404, 0.001], ["Ga", 0.831, 0.6711, 0.9999], ["Ga", 0.8313, 0.168, 0.0025], ["N", 0.1677, 0.6728, 0.014], ["N", 0.3334, 0.0074, 0.0152], ["N", 0.1693, 0.1725, 0.0144], ["N", 0.3273, 0.5016, 0.0142], ["N", 0.4967, 0.8329, 0.0124], ["N", 0.5023, 0.3372, 0.0144], ["N", 0.665, 0.6681, 0.0151], ["N", 0.8317, 0.0002, 0.0149], ["N", 0.6659, 0.1708, 0.016], ["N", 0.8349, 0.5066, 0.0151], ["N", 0.0016, 0.8382, 0.0131], ["N", 0.9971, 0.3374, 0.0151], ["Ga", 0.1675, 0.6677, 0.0584], ["Ga", 0.3329, 0.0012, 0.0592], ["Ga", 0.1673, 0.1677, 0.0585], ["Ga", 0.332, 0.5003, 0.0584], ["Ga", 0.4994, 0.8322, 0.058], ["Ga", 0.5001, 0.3334, 0.0588], ["Ga", 0.6667, 0.6668, 0.059], ["Ga", 0.8331, 0.9993, 0.0589], ["Ga", 0.6668, 0.1676, 0.0597], ["Ga", 0.8338, 0.501, 0.0591], ["Ga", 0.0005, 0.8341, 0.0582], ["Ga", 0.0002, 0.3342, 0.0591], ["N", 0.0, 0.5, 0.0735], ["N", 0.1667, 0.8333, 0.0735], ["N", 0.0, 0.0, 0.0735], ["N", 0.1667, 0.3333, 0.0735], ["N", 0.3333, 0.6667, 0.0735], ["N", 0.3333, 0.1667, 0.0735], ["N", 0.5, 0.5, 0.0735], ["N", 0.6667, 0.8333, 0.0735], ["N", 0.5, 0.0, 0.0735], ["N", 0.6667, 0.3333, 0.0735], ["N", 0.8333, 0.6667, 0.0735], ["N", 0.8333, 0.1667, 0.0735], ["Ga", 0.0, 0.5, 0.1179], ["Ga", 0.1667, 0.8333, 0.1179], ["Ga", 0.0, 0.0, 0.1179], ["Ga", 0.1667, 0.3333, 0.1179], ["Ga", 0.3333, 0.6667, 0.1179], ["Ga", 0.3333, 0.1667, 0.1179], ["Ga", 0.5, 0.5, 0.1179], ["Ga", 0.6667, 0.8333, 0.1179], ["Ga", 0.5, 0.0, 0.1179], ["Ga", 0.6667, 0.3333, 0.1179], ["Ga", 0.8333, 0.6667, 0.1179], ["Ga", 0.8333, 0.1667, 0.1179], ["N", 0.1667, 0.6667, 0.1325], ["N", 0.3333, 1.0, 0.1325], ["N", 0.1667, 0.1667, 0.1325], ["N", 0.3333, 0.5, 0.1325], ["N", 0.5, 0.8333, 0.1325], ["N", 0.5, 0.3333, 0.1325], ["N", 0.6667, 0.6667, 0.1325], ["N", 0.8333, 1.0, 0.1325], ["N", 0.6667, 0.1667, 0.1325], ["N", 0.8333, 0.5, 0.1325], ["N", 0.0, 0.8333, 0.1325], ["N", 1.0, 0.3333, 0.1325], ["Ga", 0.1667, 0.6667, 0.1769], ["Ga", 0.3333, 1.0, 0.1769], ["Ga", 0.1667, 0.1667, 0.1769], ["Ga", 0.3333, 0.5, 0.1769], ["Ga", 0.5, 0.8333, 0.1769], ["Ga", 0.5, 0.3333, 0.1769], ["Ga", 0.6667, 0.6667, 0.1769], ["Ga", 0.8333, 1.0, 0.1769], ["Ga", 0.6667, 0.1667, 0.1769], ["Ga", 0.8333, 0.5, 0.1769], ["Ga", 0.0, 0.8333, 0.1769], ["Ga", 1.0, 0.3333, 0.1769], ["N", 0.0, 0.5, 0.1914], ["N", 0.1667, 0.8333, 0.1914], ["N", 0.0, 0.0, 0.1914], ["N", 0.1667, 0.3333, 0.1914], ["N", 0.3333, 0.6667, 0.1914], ["N", 0.3333, 0.1667, 0.1914], ["N", 0.5, 0.5, 0.1914], ["N", 0.6667, 0.8333, 0.1914], ["N", 0.5, 0.0, 0.1914], ["N", 0.6667, 0.3333, 0.1914], ["N", 0.8333, 0.6667, 0.1914], ["N", 0.8333, 0.1667, 0.1914], ["Ga", 0.0, 0.5, 0.2359], ["Ga", 0.1667, 0.8333, 0.2359], ["Ga", 0.0, 0.0, 0.2359], ["Ga", 0.1667, 0.3333, 0.2359], ["Ga", 0.3333, 0.6667, 0.2359], ["Ga", 0.3333, 0.1667, 0.2359], ["Ga", 0.5, 0.5, 0.2359], ["Ga", 0.6667, 0.8333, 0.2359], ["Ga", 0.5, 0.0, 0.2359], ["Ga", 0.6667, 0.3333, 0.2359], ["Ga", 0.8333, 0.6667, 0.2359], ["Ga", 0.8333, 0.1667, 0.2359], ["N", 0.1667, 0.6667, 0.2504], ["N", 0.3333, 1.0, 0.2504], ["N", 0.1667, 0.1667, 0.2504], ["N", 0.3333, 0.5, 0.2504], ["N", 0.5, 0.8333, 0.2504], ["N", 0.5, 0.3333, 0.2504], ["N", 0.6667, 0.6667, 0.2504], ["N", 0.8333, 1.0, 0.2504], ["N", 0.6667, 0.1667, 0.2504], ["N", 0.8333, 0.5, 0.2504], ["N", 0.0, 0.8333, 0.2504], ["N", 1.0, 0.3333, 0.2504], ["H", 0.3333, 1.0, 0.2736], ["H", 0.1667, 0.1667, 0.2736], ["H", 0.3333, 0.5, 0.2736], ["H", 0.5, 0.8333, 0.2736], ["H", 0.6667, 0.6667, 0.2736], ["H", 0.6667, 0.1667, 0.2736], ["H", 0.8333, 0.5, 0.2736], ["H", 0.0, 0.8333, 0.2736], ["H", 1.0, 0.3333, 0.2736], ["Hf", 0.0222, 0.9259, 0.8906], ["O", 0.956, 0.9461, 0.6818], ["O", 0.891, 0.3465, 0.7304], ["O", 0.1555, 0.3126, 0.6789], ["O", 0.5899, 0.7787, 0.8985], ["Hf", 0.956, 0.6659, 0.7728], ["Ti", 0.9009, 0.579, 0.9354], ["O", 0.006, 0.533, 0.9582], ["O", 0.1106, 0.3232, 0.9587], ["O", 0.0276, 0.8684, 0.7383], ["O", 0.0846, 0.1435, 0.8957], ["O", 0.6442, 0.6045, 0.8427], ["Ti", 0.0314, 0.6394, 0.8716], ["O", 0.4514, 0.8183, 0.8456], ["O", 0.4638, 0.4852, 0.7329], ["O", 0.7308, 0.1304, 0.9063], ["Ti", 0.809, 0.1197, 0.8108], ["O", 0.3108, 0.9738, 0.8329], ["O", 0.9657, 0.6286, 0.7271], ["O", 0.3565, 0.9366, 0.7287], ["O", 0.7274, 0.5294, 0.7878], ["O", 0.6923, 0.196, 0.7939], ["O", 0.6736, 0.3148, 0.6769], ["O", 0.8518, 0.468, 0.8995], ["O", 0.0501, 0.734, 0.9151], ["Ti", 0.52, 0.1699, 0.6951], ["O", 0.8208, 0.6632, 0.6783], ["O", 0.6709, 0.8085, 0.9582], ["O", 0.8044, 0.1533, 0.9606], ["O", 0.4111, 0.1141, 0.7766], ["O", 0.3374, 0.3736, 0.7894], ["Hf", 0.4408, 0.3669, 0.9268], ["Ti", 0.2211, 0.286, 0.8727], ["Ti", 0.8414, 0.4515, 0.7081], ["O", 0.8561, 0.9385, 0.9111], ["Hf", 0.9446, 0.1341, 0.931], ["O", 0.1498, 0.806, 0.7878], ["Ti", 0.6615, 0.1812, 0.9421], ["O", 0.9969, 0.3246, 0.9081], ["O", 0.1623, 0.5995, 0.9008], ["Hf", 0.5981, 0.9362, 0.8736], ["O", 0.377, 0.1994, 0.6784], ["Hf", 0.0805, 0.4429, 0.8175], ["O", 0.5888, 0.1144, 0.8615], ["O", 0.2508, 0.0355, 0.8983], ["Hf", 0.7372, 0.3878, 0.8172], ["O", 0.8674, 0.5673, 0.8462], ["O", 0.6211, 0.5324, 0.911], ["Hf", 0.2256, 0.9939, 0.7508], ["Hf", 0.348, 0.5284, 0.7628], ["Hf", 0.6356, 0.6126, 0.707], ["O", 0.3464, 0.1842, 0.9561], ["Ti", 0.7043, 0.7556, 0.9225], ["O", 0.1952, 0.4024, 0.7326], ["Ti", 0.1535, 0.4501, 0.9264], ["O", 1.0, 0.9705, 0.848], ["O", 0.3443, 0.7238, 0.6791], ["O", 0.6549, 0.3551, 0.8637], ["O", 0.4329, 0.7174, 0.7381], ["O", 0.2853, 0.6396, 0.9548], ["Hf", 0.4339, 0.1638, 0.8623], ["O", 0.1729, 0.3835, 0.849], ["Ti", 0.9888, 0.7942, 0.6997], ["O", 0.0097, 0.0415, 0.9592], ["Ti", 0.009, 0.2965, 0.7113], ["O", 0.7251, 0.7937, 0.7342], ["Ti", 0.3504, 0.0387, 0.9315], ["O", 0.511, 0.2805, 0.8202], ["O", 0.8638, 0.3193, 0.8431], ["O", 0.1366, 0.8337, 0.6783], ["O", 0.4808, 0.487, 0.6768], ["O", 0.2246, 0.8771, 0.9579], ["Ti", 0.7091, 0.6695, 0.8054], ["O", 0.6542, 0.8118, 0.6791], ["O", 0.5174, 0.196, 0.9133], ["O", 0.9832, 0.2461, 0.8008], ["O", 0.7545, 0.9747, 0.784], ["O", 0.5102, 0.0468, 0.9608], ["O", 0.1422, 0.6299, 0.8414], ["O", 0.8536, 0.1521, 0.6796], ["O", 0.84, 0.7254, 0.8914], ["Ti", 0.6124, 0.8411, 0.7618], ["O", 0.5099, 0.0121, 0.6777], ["Ti", 0.2358, 0.7443, 0.9294], ["O", 0.2699, 0.1683, 0.7312], ["Ti", 0.7671, 0.28, 0.8787], ["O", 0.2837, 0.4068, 0.91], ["O", 0.7023, 0.4913, 0.7216], ["Ti", 0.4366, 0.8453, 0.7088], ["O", 0.4782, 0.9011, 0.7832], ["O", 0.8258, 0.6627, 0.9576], ["O", 0.9606, 0.1381, 0.7293], ["O", 0.0855, 0.8148, 0.8604], ["O", 0.2469, 0.5888, 0.793], ["Hf", 0.3161, 0.3323, 0.7058], ["Ti", 0.1157, 0.9448, 0.8244], ["O", 0.6285, 0.97, 0.7294], ["Ti", 0.5486, 0.0831, 0.7656], ["O", 0.8987, 0.7863, 0.7996], ["Hf", 0.3148, 0.8001, 0.8157], ["O", 0.4062, 0.3204, 0.8798], ["O", 0.4659, 0.4858, 0.9606], ["O", 0.9681, 0.4656, 0.6783], ["O", 0.7617, 0.0201, 0.8462], ["O", 0.2527, 0.1657, 0.8402], ["O", 0.3803, 0.8908, 0.9115], ["O", 0.94, 0.4946, 0.7938], ["Hf", 0.8069, 0.9783, 0.7053], ["O", 0.5918, 0.2002, 0.7319], ["Ti", 0.34, 0.2236, 0.8014], ["Ti", 0.7194, 0.556, 0.8744], ["O", 0.164, 0.0565, 0.7892], ["O", 0.5615, 0.6745, 0.7848], ["O", 0.7049, 0.3494, 0.9586]]}, "structure_after_r2scan": {"lattice_angstrom": [[9.567, 5.524, 0.0], [-9.567, 5.524, 0.0], [0.0, 0.0, 44.045]], "sites_fractional": [["Ga", 0.9991, 0.4949, 0.6363], ["Ga", 0.1655, 0.8308, 0.6364], ["Ga", 0.9931, 0.9897, 0.6395], ["Ga", 0.1626, 0.3271, 0.6371], ["Ga", 0.3332, 0.6695, 0.6386], ["Ga", 0.3363, 0.1653, 0.637], ["Ga", 0.4971, 0.4948, 0.636], ["Ga", 0.6636, 0.8248, 0.6376], ["Ga", 0.5016, 0.9964, 0.6359], ["Ga", 0.6702, 0.3339, 0.6359], ["Ga", 0.8301, 0.6617, 0.6355], ["Ga", 0.8344, 0.1626, 0.6382], ["N", 0.1653, 0.664, 0.6228], ["N", 0.3339, 0.9975, 0.6228], ["N", 0.1641, 0.1581, 0.6241], ["N", 0.3298, 0.4989, 0.6237], ["N", 0.5012, 0.8309, 0.6223], ["N", 0.5014, 0.3308, 0.6216], ["N", 0.6637, 0.6606, 0.6219], ["N", 0.8309, 0.9941, 0.6231], ["N", 0.6691, 0.1653, 0.6228], ["N", 0.8342, 0.4983, 0.6216], ["N", 0.9974, 0.8292, 0.6221], ["N", 0.9987, 0.3278, 0.6221], ["Ga", 0.1667, 0.6663, 0.5784], ["Ga", 0.3334, 0.9999, 0.5782], ["Ga", 0.1658, 0.1647, 0.5789], ["Ga", 0.3326, 0.5004, 0.5787], ["Ga", 0.5004, 0.8328, 0.5782], ["Ga", 0.5004, 0.3332, 0.5777], ["Ga", 0.6664, 0.6663, 0.5779], ["Ga", 0.8333, 0.9993, 0.5788], ["Ga", 0.6677, 0.1666, 0.5783], ["Ga", 0.8336, 0.5, 0.5776], ["Ga", 0.9996, 0.8335, 0.5781], ["Ga", 0.9996, 0.3323, 0.5781], ["N", 0.0, 0.5, 0.5635], ["N", 0.1667, 0.8333, 0.5635], ["N", 0.0, 0.0, 0.5635], ["N", 0.1667, 0.3333, 0.5635], ["N", 0.3333, 0.6667, 0.5635], ["N", 0.3333, 0.1667, 0.5635], ["N", 0.5, 0.5, 0.5635], ["N", 0.6667, 0.8333, 0.5635], ["N", 0.5, 0.0, 0.5635], ["N", 0.6667, 0.3333, 0.5635], ["N", 0.8333, 0.6667, 0.5635], ["N", 0.8333, 0.1667, 0.5635], ["Ga", 0.0, 0.5, 0.5191], ["Ga", 0.1667, 0.8333, 0.5191], ["Ga", 0.0, 0.0, 0.5191], ["Ga", 0.1667, 0.3333, 0.5191], ["Ga", 0.3333, 0.6667, 0.5191], ["Ga", 0.3333, 0.1667, 0.5191], ["Ga", 0.5, 0.5, 0.5191], ["Ga", 0.6667, 0.8333, 0.5191], ["Ga", 0.5, 0.0, 0.5191], ["Ga", 0.6667, 0.3333, 0.5191], ["Ga", 0.8333, 0.6667, 0.5191], ["Ga", 0.8333, 0.1667, 0.5191], ["N", 0.1667, 0.6667, 0.5046], ["N", 0.3333, 1.0, 0.5046], ["N", 0.1667, 0.1667, 0.5046], ["N", 0.3333, 0.5, 0.5046], ["N", 0.5, 0.8333, 0.5046], ["N", 0.5, 0.3333, 0.5046], ["N", 0.6667, 0.6667, 0.5046], ["N", 0.8333, 1.0, 0.5046], ["N", 0.6667, 0.1667, 0.5046], ["N", 0.8333, 0.5, 0.5046], ["N", 0.0, 0.8333, 0.5046], ["N", 1.0, 0.3333, 0.5046], ["Ga", 0.1667, 0.6667, 0.4601], ["Ga", 0.3333, 1.0, 0.4601], ["Ga", 0.1667, 0.1667, 0.4601], ["Ga", 0.3333, 0.5, 0.4601], ["Ga", 0.5, 0.8333, 0.4601], ["Ga", 0.5, 0.3333, 0.4601], ["Ga", 0.6667, 0.6667, 0.4601], ["Ga", 0.8333, 1.0, 0.4601], ["Ga", 0.6667, 0.1667, 0.4601], ["Ga", 0.8333, 0.5, 0.4601], ["Ga", 0.0, 0.8333, 0.4601], ["Ga", 1.0, 0.3333, 0.4601], ["N", 0.0, 0.5, 0.4456], ["N", 0.1667, 0.8333, 0.4456], ["N", 0.0, 0.0, 0.4456], ["N", 0.1667, 0.3333, 0.4456], ["N", 0.3333, 0.6667, 0.4456], ["N", 0.3333, 0.1667, 0.4456], ["N", 0.5, 0.5, 0.4456], ["N", 0.6667, 0.8333, 0.4456], ["N", 0.5, 0.0, 0.4456], ["N", 0.6667, 0.3333, 0.4456], ["N", 0.8333, 0.6667, 0.4456], ["N", 0.8333, 0.1667, 0.4456], ["Ga", 0.0, 0.5, 0.4012], ["Ga", 0.1667, 0.8333, 0.4012], ["Ga", 0.0, 0.0, 0.4012], ["Ga", 0.1667, 0.3333, 0.4012], ["Ga", 0.3333, 0.6667, 0.4012], ["Ga", 0.3333, 0.1667, 0.4012], ["Ga", 0.5, 0.5, 0.4012], ["Ga", 0.6667, 0.8333, 0.4012], ["Ga", 0.5, 0.0, 0.4012], ["Ga", 0.6667, 0.3333, 0.4012], ["Ga", 0.8333, 0.6667, 0.4012], ["Ga", 0.8333, 0.1667, 0.4012], ["N", 0.1667, 0.6667, 0.3866], ["N", 0.3333, 1.0, 0.3866], ["N", 0.1667, 0.1667, 0.3866], ["N", 0.3333, 0.5, 0.3866], ["N", 0.5, 0.8333, 0.3866], ["N", 0.5, 0.3333, 0.3866], ["N", 0.6667, 0.6667, 0.3866], ["N", 0.8333, 1.0, 0.3866], ["N", 0.6667, 0.1667, 0.3866], ["N", 0.8333, 0.5, 0.3866], ["N", 0.0, 0.8333, 0.3866], ["N", 1.0, 0.3333, 0.3866], ["H", 0.3333, 1.0, 0.3635], ["H", 0.1667, 0.1667, 0.3635], ["H", 0.3333, 0.5, 0.3635], ["H", 0.5, 0.8333, 0.3635], ["H", 0.6667, 0.6667, 0.3635], ["H", 0.6667, 0.1667, 0.3635], ["H", 0.8333, 0.5, 0.3635], ["H", 0.0, 0.8333, 0.3635], ["H", 1.0, 0.3333, 0.3635], ["Ga", 0.0008, 0.5038, 0.0005], ["Ga", 0.1726, 0.8412, 0.9984], ["Ga", 0.0031, 0.0062, 0.9996], ["Ga", 0.1635, 0.334, 0.9997], ["Ga", 0.3289, 0.665, 0.997], ["Ga", 0.335, 0.1729, 0.999], ["Ga", 0.4978, 0.5027, 0.001], ["Ga", 0.6683, 0.8327, 0.9987], ["Ga", 0.4998, 0.0039, 0.0021], ["Ga", 0.672, 0.3403, 0.0011], ["Ga", 0.8322, 0.67, 0.9997], ["Ga", 0.8326, 0.1669, 0.0022], ["N", 0.1682, 0.6725, 0.0136], ["N", 0.334, 0.0062, 0.0147], ["N", 0.1708, 0.1725, 0.0147], ["N", 0.3287, 0.5027, 0.0144], ["N", 0.4982, 0.8327, 0.0123], ["N", 0.5028, 0.3358, 0.0144], ["N", 0.6665, 0.6674, 0.015], ["N", 0.8324, 0.9994, 0.0149], ["N", 0.6672, 0.1703, 0.0157], ["N", 0.8366, 0.5062, 0.0151], ["N", 0.0031, 0.8372, 0.0128], ["N", 0.998, 0.3364, 0.015], ["Ga", 0.1675, 0.6679, 0.0582], ["Ga", 0.3328, 0.001, 0.0589], ["Ga", 0.1677, 0.1678, 0.0587], ["Ga", 0.3321, 0.5005, 0.0585], ["Ga", 0.4995, 0.8322, 0.0579], ["Ga", 0.5, 0.3332, 0.0587], ["Ga", 0.6669, 0.6667, 0.0589], ["Ga", 0.8331, 0.9993, 0.0589], ["Ga", 0.667, 0.1675, 0.0595], ["Ga", 0.834, 0.5011, 0.0591], ["Ga", 0.0007, 0.8338, 0.058], ["Ga", 0.0001, 0.3341, 0.0591], ["N", 0.0, 0.5, 0.0735], ["N", 0.1667, 0.8333, 0.0735], ["N", 0.0, 0.0, 0.0735], ["N", 0.1667, 0.3333, 0.0735], ["N", 0.3333, 0.6667, 0.0735], ["N", 0.3333, 0.1667, 0.0735], ["N", 0.5, 0.5, 0.0735], ["N", 0.6667, 0.8333, 0.0735], ["N", 0.5, 0.0, 0.0735], ["N", 0.6667, 0.3333, 0.0735], ["N", 0.8333, 0.6667, 0.0735], ["N", 0.8333, 0.1667, 0.0735], ["Ga", 0.0, 0.5, 0.1179], ["Ga", 0.1667, 0.8333, 0.1179], ["Ga", 0.0, 0.0, 0.1179], ["Ga", 0.1667, 0.3333, 0.1179], ["Ga", 0.3333, 0.6667, 0.1179], ["Ga", 0.3333, 0.1667, 0.1179], ["Ga", 0.5, 0.5, 0.1179], ["Ga", 0.6667, 0.8333, 0.1179], ["Ga", 0.5, 0.0, 0.1179], ["Ga", 0.6667, 0.3333, 0.1179], ["Ga", 0.8333, 0.6667, 0.1179], ["Ga", 0.8333, 0.1667, 0.1179], ["N", 0.1667, 0.6667, 0.1325], ["N", 0.3333, 1.0, 0.1325], ["N", 0.1667, 0.1667, 0.1325], ["N", 0.3333, 0.5, 0.1325], ["N", 0.5, 0.8333, 0.1325], ["N", 0.5, 0.3333, 0.1325], ["N", 0.6667, 0.6667, 0.1325], ["N", 0.8333, 1.0, 0.1325], ["N", 0.6667, 0.1667, 0.1325], ["N", 0.8333, 0.5, 0.1325], ["N", 0.0, 0.8333, 0.1325], ["N", 1.0, 0.3333, 0.1325], ["Ga", 0.1667, 0.6667, 0.1769], ["Ga", 0.3333, 1.0, 0.1769], ["Ga", 0.1667, 0.1667, 0.1769], ["Ga", 0.3333, 0.5, 0.1769], ["Ga", 0.5, 0.8333, 0.1769], ["Ga", 0.5, 0.3333, 0.1769], ["Ga", 0.6667, 0.6667, 0.1769], ["Ga", 0.8333, 1.0, 0.1769], ["Ga", 0.6667, 0.1667, 0.1769], ["Ga", 0.8333, 0.5, 0.1769], ["Ga", 0.0, 0.8333, 0.1769], ["Ga", 1.0, 0.3333, 0.1769], ["N", 0.0, 0.5, 0.1914], ["N", 0.1667, 0.8333, 0.1914], ["N", 0.0, 0.0, 0.1914], ["N", 0.1667, 0.3333, 0.1914], ["N", 0.3333, 0.6667, 0.1914], ["N", 0.3333, 0.1667, 0.1914], ["N", 0.5, 0.5, 0.1914], ["N", 0.6667, 0.8333, 0.1914], ["N", 0.5, 0.0, 0.1914], ["N", 0.6667, 0.3333, 0.1914], ["N", 0.8333, 0.6667, 0.1914], ["N", 0.8333, 0.1667, 0.1914], ["Ga", 0.0, 0.5, 0.2359], ["Ga", 0.1667, 0.8333, 0.2359], ["Ga", 0.0, 0.0, 0.2359], ["Ga", 0.1667, 0.3333, 0.2359], ["Ga", 0.3333, 0.6667, 0.2359], ["Ga", 0.3333, 0.1667, 0.2359], ["Ga", 0.5, 0.5, 0.2359], ["Ga", 0.6667, 0.8333, 0.2359], ["Ga", 0.5, 0.0, 0.2359], ["Ga", 0.6667, 0.3333, 0.2359], ["Ga", 0.8333, 0.6667, 0.2359], ["Ga", 0.8333, 0.1667, 0.2359], ["N", 0.1667, 0.6667, 0.2504], ["N", 0.3333, 1.0, 0.2504], ["N", 0.1667, 0.1667, 0.2504], ["N", 0.3333, 0.5, 0.2504], ["N", 0.5, 0.8333, 0.2504], ["N", 0.5, 0.3333, 0.2504], ["N", 0.6667, 0.6667, 0.2504], ["N", 0.8333, 1.0, 0.2504], ["N", 0.6667, 0.1667, 0.2504], ["N", 0.8333, 0.5, 0.2504], ["N", 0.0, 0.8333, 0.2504], ["N", 1.0, 0.3333, 0.2504], ["H", 0.3333, 1.0, 0.2736], ["H", 0.1667, 0.1667, 0.2736], ["H", 0.3333, 0.5, 0.2736], ["H", 0.5, 0.8333, 0.2736], ["H", 0.6667, 0.6667, 0.2736], ["H", 0.6667, 0.1667, 0.2736], ["H", 0.8333, 0.5, 0.2736], ["H", 0.0, 0.8333, 0.2736], ["H", 1.0, 0.3333, 0.2736], ["Hf", 0.0186, 0.9192, 0.889], ["O", 0.9505, 0.937, 0.6812], ["O", 0.8929, 0.3446, 0.7288], ["O", 0.1546, 0.3047, 0.6787], ["O", 0.5847, 0.7755, 0.8983], ["Hf", 0.9206, 0.6406, 0.768], ["Ti", 0.8943, 0.5645, 0.9356], ["O", 0.0045, 0.5218, 0.9578], ["O", 0.1176, 0.3214, 0.9591], ["O", 0.006, 0.8555, 0.7366], ["O", 0.0849, 0.136, 0.8951], ["O", 0.6315, 0.6062, 0.8435], ["Ti", 0.0152, 0.6247, 0.8713], ["O", 0.4207, 0.8019, 0.845], ["O", 0.4646, 0.4806, 0.7334], ["O", 0.7207, 0.1296, 0.9059], ["Ti", 0.7834, 0.1065, 0.8127], ["O", 0.2797, 0.9601, 0.8296], ["O", 0.9973, 0.6324, 0.7241], ["O", 0.3449, 0.9312, 0.7299], ["O", 0.7004, 0.5201, 0.7896], ["O", 0.6673, 0.1807, 0.7942], ["O", 0.6782, 0.3312, 0.6788], ["O", 0.8376, 0.4558, 0.8989], ["O", 0.0414, 0.7211, 0.9147], ["Ti", 0.5253, 0.1747, 0.6951], ["O", 0.8219, 0.648, 0.6784], ["O", 0.6717, 0.8042, 0.9581], ["O", 0.8085, 0.1509, 0.9602], ["O", 0.3871, 0.1007, 0.7764], ["O", 0.3161, 0.3632, 0.7883], ["Hf", 0.4358, 0.3638, 0.9269], ["Ti", 0.2121, 0.2894, 0.8729], ["Ti", 0.8595, 0.4619, 0.7071], ["O", 0.858, 0.9337, 0.9118], ["Hf", 0.951, 0.1302, 0.9313], ["O", 0.1205, 0.7849, 0.785], ["Ti", 0.6649, 0.1795, 0.9424], ["O", 0.0034, 0.3186, 0.9088], ["O", 0.1596, 0.5951, 0.9005], ["Hf", 0.5578, 0.9163, 0.8749], ["O", 0.3783, 0.1967, 0.6788], ["Hf", 0.0599, 0.4293, 0.8161], ["O", 0.5592, 0.1006, 0.862], ["O", 0.2486, 0.0245, 0.8973], ["Hf", 0.7143, 0.3746, 0.8163], ["O", 0.8503, 0.5553, 0.8462], ["O", 0.6158, 0.5285, 0.9113], ["Hf", 0.2041, 0.9827, 0.7507], ["Hf", 0.3372, 0.5228, 0.7627], ["Hf", 0.6396, 0.6111, 0.7091], ["O", 0.3426, 0.1784, 0.9559], ["Ti", 0.7019, 0.7535, 0.9217], ["O", 0.1921, 0.3948, 0.7317], ["Ti", 0.1528, 0.4482, 0.9273], ["O", 0.9867, 0.9581, 0.8463], ["O", 0.3428, 0.725, 0.6785], ["O", 0.6313, 0.3467, 0.8623], ["O", 0.4174, 0.7106, 0.7377], ["O", 0.2858, 0.6441, 0.9547], ["Hf", 0.4102, 0.1565, 0.8602], ["O", 0.1571, 0.3812, 0.8482], ["Ti", 0.9902, 0.7874, 0.6982], ["O", 0.0146, 0.0393, 0.9597], ["Ti", 0.0074, 0.2859, 0.711], ["O", 0.7128, 0.7881, 0.7355], ["Ti", 0.3544, 0.0404, 0.9309], ["O", 0.4899, 0.2681, 0.8185], ["O", 0.8357, 0.3041, 0.8425], ["O", 0.1449, 0.8428, 0.6778], ["O", 0.4893, 0.4821, 0.6777], ["O", 0.226, 0.8751, 0.9566], ["Ti", 0.6908, 0.6644, 0.8061], ["O", 0.6584, 0.7999, 0.6792], ["O", 0.5186, 0.1977, 0.9147], ["O", 0.9586, 0.2289, 0.8023], ["O", 0.7323, 0.9597, 0.7857], ["O", 0.511, 0.0426, 0.9605], ["O", 0.1188, 0.6144, 0.8398], ["O", 0.8506, 0.1433, 0.6797], ["O", 0.8321, 0.7209, 0.8903], ["Ti", 0.5956, 0.8338, 0.7622], ["O", 0.5116, 0.0147, 0.6783], ["Ti", 0.2356, 0.7422, 0.9279], ["O", 0.2539, 0.1582, 0.7306], ["Ti", 0.7335, 0.2639, 0.8775], ["O", 0.2851, 0.4109, 0.9098], ["O", 0.7471, 0.5338, 0.7307], ["Ti", 0.4252, 0.8423, 0.7095], ["O", 0.4578, 0.8902, 0.7829], ["O", 0.8261, 0.6543, 0.9576], ["O", 0.9537, 0.1285, 0.73], ["O", 0.0691, 0.7998, 0.8594], ["O", 0.2254, 0.5742, 0.7913], ["Hf", 0.316, 0.3276, 0.7061], ["Ti", 0.0706, 0.9028, 0.82], ["O", 0.6169, 0.9602, 0.7283], ["Ti", 0.5235, 0.0714, 0.7658], ["O", 0.8853, 0.7732, 0.7986], ["Hf", 0.2884, 0.7871, 0.8141], ["O", 0.3937, 0.3103, 0.8811], ["O", 0.4626, 0.4798, 0.9612], ["O", 0.9731, 0.4629, 0.6768], ["O", 0.729, 0.0065, 0.8476], ["O", 0.2412, 0.1806, 0.8403], ["O", 0.3874, 0.8876, 0.9098], ["O", 0.9124, 0.4795, 0.7916], ["Hf", 0.8014, 0.9691, 0.706], ["O", 0.5778, 0.2007, 0.7329], ["Ti", 0.3128, 0.2119, 0.8017], ["Ti", 0.7091, 0.5512, 0.8742], ["O", 0.1401, 0.0411, 0.7892], ["O", 0.5427, 0.6665, 0.785], ["O", 0.7101, 0.3495, 0.9589]]}, "definitions": "The barrier for holes is the channel's valence edge less the insulator's, and that for electrons is the insulator's conduction edge less the channel's. By our own rule, the glass's valence edge passes over one filled level for every 20 anions, which in oxides usually puts it 0.2 to 0.7 eV under the highest, and with nitrogen can put it further. Its conduction edge passes over up to as many empty levels that are spread over fewer than ten atoms.", "run_times": ["r²SCAN and HSE06 on the channel's crystal (4 atoms): 11 s on 16 vCPUs (Intel Xeon).", "melt, quench and vibrations of the glass with PET-MAD, 6 runs (105 atoms): 894 to 1,101 s each on 4 vCPUs (Intel Xeon).", "r²SCAN relaxation of the glass in the DFT code, 6 runs (105 atoms): 194 to 494 s each on 16 vCPUs (AMD EPYC).", "levels of the glass in the DFT code, once with HSE06 and twice with dielectric-dependent PBE0, 6 runs (105 atoms): 345 to 821 s each on 16 vCPUs (AMD EPYC, Intel Xeon).", "melt and quench of the insulator on the channel with PET-MAD, 10 runs (282 atoms): 1,257 to 3,407 s each on 16 vCPUs (AMD EPYC).", "r²SCAN relaxation of the stack in the DFT code, 10 runs (372 atoms): 469 to 1,020 s each on 16 vCPUs (AMD EPYC, Intel Xeon)."]}